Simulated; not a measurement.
{"formula": "EuIrIn4", "space_group": "Pmma", "property": "relaxed structure and formation energy", "method": {"name": "r²SCAN", "program": "dft", "known_error": "On alloys and other crystals with few anions or none in our tests, it missed measured formation enthalpies by 0.05 eV per atom and volumes by 1.5% on average. Its competing phases and elements may have used any of our builds. Put on one zero, their energies agreed within 0.13 meV per atom in nine of ten, but about one magnetic run in fifty ended in another state."}, "notes": ["A learned potential took the relaxation's first steps, and DFT finished it. No distortion of lower symmetry was looked for, except any that an order of spins or orbitals brings, so the crystal may be unstable against one.", "The values with spin–orbit coupling rest on a further run, with no atom moved and the spins started along c. All the others leave it out.", "The hull is built from a list of measured and predicted phases of these elements, in the same method. Most of those were relaxed by a learned potential and then loosely by DFT, which in a few left the potential's cell as it was.", "In our tests the cohesive energies of 22 transition metals missed by 0.4 eV per atom on average, and a compound carries its elements' errors in proportion.", "The states at the Fermi level are averaged over about 0.1 eV.", "A label such as In1 counts that element's sites, in the structure's order.", "The formation energy is relative to distorted bcc Eu (antiferromagnetic in r²SCAN), fcc Ir and tetragonal In.", "r²SCAN puts Eu's filled 4f levels too high, which narrows the gap of a compound of divalent Eu or closes it, and its volume can be 5% too small.", "r²SCAN can choose the wrong magnetic order in a metal."], "caution": "Some of these results are doubtful; see the notes after them.", "values": {"formation_energy_eV_per_atom": -0.498, "energy_above_hull_meV_per_atom": 5, "cohesive_energy_eV_per_atom": 3.65, "band_gap_eV": 0.0, "states_at_fermi_level_per_eV_per_atom": 0.41, "unenhanced_sommerfeld_coefficient_mJ_per_K2_per_mol_of_atoms": 0.96, "density_g_per_cm3": 9.44, "volume_Å3_per_atom": 23.55, "magnetic_order": "antiferromagnetic", "kind_of_order_is_decided_in_this_method": false, "net_moment_μB_per_formula_unit": 0.0, "formation_energy_with_spin_orbit_eV_per_atom": -0.498, "band_gap_with_spin_orbit_eV": 0.0, "states_at_fermi_level_with_spin_orbit_per_eV_per_atom": 0.56, "dimensions_of_bonding": 3, "is_polar": false, "nearest_neighbours_Å": {"Ir–In": 2.61, "Eu–Ir": 3.11}, "neighbours": {"Eu": "1 Ir at 3.11 Å and 12 In at 3.32 to 3.67 Å", "Ir": "8 In (2 at 2.61, 4 at 2.83 and 2 at 2.92 Å) and 1 Eu at 3.11 Å", "In1": "2 Ir at 2.61 Å (180° apart), 8 In (4 at 3.09 and 4 at 3.26 Å) and 2 Eu at 3.67 Å [cuboctahedron]", "In2": "2 Ir at 2.92 Å, 8 In (4 at 3.09, 2 at 3.25 and 2 at 3.31 Å) and 2 Eu at 3.32 Å [distorted cuboctahedron]", "In3": "2 Ir at 2.83 Å, 6 In at 3.04 to 3.31 Å and 4 Eu (2 at 3.49 and 2 at 3.53 Å)"}, "lowest_mixture_of_other_formulas": [{"formula": "EuIrIn5", "space_group": "P4/mmm", "share_of_atoms": 0.778, "formation_energy_eV_per_atom": -0.479, "structure_is_by_analogy": true}, {"formula": "EuIrIn2", "space_group": "Cmcm", "share_of_atoms": 0.222, "formation_energy_eV_per_atom": -0.586, "structure_is_by_analogy": true}], "energy_above_that_mixture_meV_per_atom": 5}, "measured": ["Measured on EuIn4Ir (Cmcm): volume 23.69 Å³/atom (293 K, diffraction)."], "structure": {"cell": {"a": 8.597, "b": 4.346, "c": 7.564}, "sites": [["Eu", "2e", 0.25, 0, 0.3928], ["Ir", "2e", 0.25, 0, 0.8039], ["In", "2a", 0, 0, 0], ["In", "2f", 0.25, 0.5, 0.0616], ["In", "4j", 0.0652, 0.5, 0.687]], "relaxed_in": "r²SCAN", "before_relaxation": {"source": "a calculated one from the Open Quantum Materials Database", "space_group": "Pmma", "cell": {"a": 8.652, "b": 4.332, "c": 7.587}, "sites": [["Eu", "2e", 0.25, 0, 0.3942], ["Ir", "2e", 0.25, 0, 0.8025], ["In", "2a", 0, 0, 0], ["In", "2f", 0.25, 0.5, 0.0647], ["In", "4j", 0.0642, 0.5, 0.6848]]}}, "notes_on_the_results": {"notes": ["Another structure of this formula, a measured one (COD 7032181) in space group Cmcm, lies 7 meV per atom above the crystal.", "The relaxed crystal is itself among the listed phases, one built by analogy with a form of CaIrIn₄.", "The magnetic order is undecided, since the lowest states are too close to rank with confidence."]}, "run_times": {"relaxation_and_ground_state": ["r²SCAN single point (12 atoms, 32 k-points, spin-polarised): 22 s on 4 vCPUs (AMD EPYC).", "r²SCAN single point, 16 runs (spin-polarised): from 10 s (12 atoms, 168 k-points, light settings) to 48 s (24 atoms, 180 k-points) on 16 vCPUs (AMD EPYC), summing to 6.2 min.", "r²SCAN relaxation, 4 runs (spin-polarised): from 28 s (12 atoms, 144 k-points, 5 steps) to 74 s (24 atoms, 180 k-points, 4 steps) on 16 vCPUs (AMD EPYC), summing to 2.9 min.", "r²SCAN single point with band energies (24 atoms, 180 k-points, bands at 114 k-points, spin-polarised): 1.8 min on 16 vCPUs (AMD EPYC).", "r²SCAN single point with density of states (24 atoms, 32 k-points, 256-point k-mesh for the density of states, spin-polarised): 58 s on 16 vCPUs (AMD EPYC).", "r²SCAN+SOC single point with density of states (24 atoms, 32 k-points, 256-point k-mesh for the density of states): 2.8 min on 16 vCPUs (AMD EPYC).", "Together these used 3.9 vCPU-hours."]}}